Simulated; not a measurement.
{"formula": "Y3Ni4Al2", "space_group": "C2/m", "property": "surface energy and work function", "of": {"face": "(0 0 1)", "termination": "Y, with Ni at 0.13 Å beneath it as cut"}, "method": {"name": "r²SCAN on a slab", "program": "dft", "known_error": "In our r²SCAN tests, work functions were 0.2 eV too low on average and up to 0.7 (37 faces of 16 crystals), and five elements' mean surface energies within 21% of measurement; compounds' are untested."}, "notes": ["The slab has no spin, so any moment that Ni would take up at the face is left out.", "The surface stress is rough: in our test on one face of a metal, it went from 0.8 to 1.9 N/m with the mesh and the thickness.", "The slab is bare and stoichiometric. A learned potential (PET-OMat) chose its cut and starting positions, from which r²SCAN relaxed it. A reconstruction may have been missed, and no other thickness was tried."], "structure": {"cell": {"a": 9.772, "b": 4.085, "c": 8.15, "beta": 97.93}, "sites": [["Y", "2a", 0, 0, 0], ["Y", "4i", 0.3747, 0, 0.6187], ["Ni", "4i", 0.0845, 0, 0.6347], ["Ni", "4i", 0.2663, 0, 0.913], ["Al", "4i", 0.3221, 0, 0.213]], "relaxed_in": "r²SCAN", "starting_structure": "a calculated one from the Open Quantum Materials Database", "slab": {"atoms": 18, "thickness_A": 16.1, "surface_cell": {"a": 4.09, "b": 5.3, "gamma": 112.7}}}, "values": {"surface_energy_J_per_m2": 1.33, "work_function_eV": 2.88, "tensile_surface_stress_averaged_over_directions_N_per_m": 1.0, "outer_atoms_move_out_from_slab_middle_A": {"Y": 0.01}}, "ground_state": {"method": "r²SCAN", "program": "dft", "energy_above_hull_meV_per_atom": 0, "magnetic_order": "none"}, "notes_on_the_results": {"notes": ["The cut breaks 20.0 Y–Ni (2.97 Å), 15.0 Y–Y (3.32 to 3.54 Å), 10.0 Y–Al (3.28 Å) and 5.0 Ni–Ni (2.56 Å) bonds per nm², for the two new faces together."]}, "run_times": {"this_property": ["The learned potential PET-OMat, first guess at the structure, which DFT may not use (9 atoms): 7 s on 4 vCPUs (AMD EPYC).", "The learned potential PET-OMat, screening and relaxations of candidate slabs, 4 runs (at most 112 atoms): from 35 s (1 face) to 4.1 min (16 faces) on 16 vCPUs, summing to 6.3 min.", "r²SCAN relaxation in a fixed cell, 4 runs (cell with vacuum): from 16 s (18 atoms, 81 k-points, 5 steps) to 74 s (54 atoms, 27 k-points, 5 steps) on 16 vCPUs (AMD EPYC), summing to 2.5 min.", "r²SCAN single point, 8 runs: from 15 s (9 atoms, 1,764 k-points) to 2.1 min (54 atoms, 56 k-points, cell with vacuum) on 16 vCPUs, summing to 6.3 min.", "Together these used 4.0 vCPU-hours.", "These runs were for 4 cuts of its faces together."]}}